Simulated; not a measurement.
{"property": "formation energy and charge levels of a defect in a 2D semiconductor or insulator", "host": "monolayer WSe₂ (2H)", "formula": "WSe2", "defect": "Al on a site of Se", "symbol": "Al_Se", "series": ["Atoms on a site of Se, in monolayer WSe₂, with what is put in changing", "Monolayers with Al on the site of an anion, with the host changing"], "method": "Plane-wave PAW DFT in our DFT code, on a free-standing monolayer that repeats only in its plane, with no symmetry and no vibrations. r²SCAN+rVV10 made 76 rough relaxations in a cell of 48 sites at one k-point, from different sites, remade bonds, random moves and net spins, and from the lowest neutral shapes among 120 relaxations in the learned potential PET-MAD and in another. r²SCAN+rVV10 relaxed the lowest few at each charge in the main cell of 108 sites at Γ, and HSE06, which has no dispersion here, relaxed the lowest few of those, and each charge's shape at the next. r²SCAN+rVV10 also tried HSE06's lowest. rev-vdW-DF2 relaxed only r²SCAN+rVV10's lowest, or failing that HSE06's. Each of these three functionals has its own lattice, which is held. Forces were brought under 0.025 eV/Å. The charges from −2 to +2 were tried. The screened hybrid is a single point on HSE06's structure. It is r²SCAN with a share of exact exchange that follows the sheet's calculated screening, from 6% at short range to 100% at long range. Spin–orbit coupling is only in the values that name it, which are single points with any moment along the normal. Each listed charge's lowest state in the main cell was tested by our DFT code's search for lower electronic states. A charged cell is corrected to a lone defect by our own form of the dielectric-slab correction (after Komsa and others, Phys. Rev. X 4, 031044), with r²SCAN+rVV10's static polarisabilities and the far atoms' potentials.", "lab_check_and_known_error": "This kind missed its lab check for levels, sites and ionisation energies, and passed it for the type of doping. The levels were measured by tunnelling in Mo and W dichalcogenides on substrates, while these sheets are free, and are themselves uncertain by 0.1 to 0.35 eV. With spin–orbit shifts added, HSE06's one-electron levels missed 21 measured depths by 0.30 eV on average (14% of the gap, against a mark of 10%), mostly by being shallower, and ordered 87% of clearly different pairs rightly. Its charge transition levels missed 12 by 0.29 eV (15%), the screened hybrid's by 0.27 (14%), and both ordered only 55% rightly. HSE06 had the measured type of doping in 24 of 26 cases, and the site, shape or spin in 10 of 14, some of them measured on thicker crystals, and two hosts' ionisation energies missed by 3% on average. Before doubtful measurements were set aside those were 25 of 29, 10 of 15 and, for three hosts, 6%. No formation energy was checked against a measurement. In r²SCAN+rVV10, and mostly in Mo and W dichalcogenides, a cell about twice as large moved formation energies and levels by 0.02 eV on average (under 1% of the mean energy or gap), though a shallow carrier's can move by 0.2. In that functional VASP repeated 49 formation energies to 0.02 eV on average (0.7% of their mean size), and 99 levels to under 0.01 eV (0.3% of the gap). In 59 cases from across this kind, a search with three times the starts found an HSE06 state that was over 0.1 eV lower (4% of a typical gap) at 10 of 195 charges, by up to 0.85 eV, though at none in a Mo or W dichalcogenide.", "definitions": "A defect counts as named while its guests stay near their sites and no other atom leaves its own by most of a bond. Other defects of the same atoms, such as swaps, weren't searched in full. Charge transition levels are thermodynamic, between the lowest shapes and spins found at each charge, and include the weakly screened energy of charging a sheet in vacuum. Of the band gaps, only the screened hybrid's and G₀W₀'s have that energy too, so a level just beyond another method's edge (a negative depth) can be inside a free sheet's gap. The screened hybrid's depths can be a few tenths of an eV too large, as its gap is mostly wider than G₀W₀'s and lacks spin–orbit coupling. A substrate or a dielectric would narrow the gap, and make donors and acceptors shallower. A carrier spreads over the cell if its mean weight on the outer half of the atoms is over 60% of that on all. A charge that is only such a carrier isn't counted, and a method that doesn't hold a charge has no value for its levels. A defect that is positive at mid-gap acts as a donor, and one that is negative as an acceptor, while a neutral one may still be a deep trap. There two charges are given where a level lies within 0.1 eV, and a neutral defect's spread carrier counts as given up. The screening length is 2π times the in-plane polarisability. One-electron levels are Kohn–Sham eigenvalues above that method's valence band, aligned by the far atoms with no charge correction. They're among the ten bands on either side of the last filled one, less those that spread over the cell. Without spin or spin–orbit coupling each holds two electrons. HSE06's solid reservoirs have r²SCAN+rVV10's cells, which are scaled to its own minimum unless they hold layers, chains or molecules. In a limit that is rich in one of the host's elements, the monolayer sets the other's, and no further compound is considered. A method in which the monolayer is unstable against its elements has no such limits. Heights count from the bent sheet, and nearest atoms are in Å from the defect's middle, with z along the normal. Moments are Hirshfeld's. A small v is a vacancy.", "notes": ["Al_Se(+1) has another spin within 0.05 eV in HSE06, so its spin is undecided.", "In r²SCAN+rVV10 the level to the charge +2 lies well inside the valence band, and isn't listed.", "In HSE06 the charge +1 is stable over less than 0.15 eV, which is within the method's error."], "host_values": {"lattice_constants_Å": {"HSE06": [3.287], "r²SCAN+rVV10": [3.299], "rev-vdW-DF2": [3.304]}, "bonds_in_HSE06_Å": {"W–Se": [2.52]}, "band_gap_eV": {"HSE06": 2.08, "screened hybrid": 2.58, "r²SCAN+rVV10": 1.7, "rev-vdW-DF2": 1.6, "r²SCAN+rVV10 with spin–orbit coupling": 1.41, "G₀W₀ from r²SCAN, on HSE06's structure": 2.35}, "valence_band_from_the_vacuum_eV": {"HSE06": -5.47, "screened hybrid": -5.77, "r²SCAN+rVV10": -5.34, "rev-vdW-DF2": -5.31, "r²SCAN+rVV10 with spin–orbit coupling": -5.09}, "static_screening_length_in_r²SCAN+rVV10_Å": 44.1, "formation_energy_eV_per_formula_unit": {"HSE06": -1.94, "r²SCAN+rVV10": -1.62, "rev-vdW-DF2": -1.48}}, "formation_energy_when_neutral_eV": {"from fcc Al and solid Se (P3_121)": {"HSE06": 3.78, "r²SCAN+rVV10": 3.81, "rev-vdW-DF2": 3.61}, "on the two limits": "They are lower bounds, since a guest's own compounds with the host's elements may form first, which can raise them by several eV.", "W-rich, with Al from fcc Al": {"HSE06": 2.81, "r²SCAN+rVV10": 3.0, "rev-vdW-DF2": 2.87}, "Se-rich, with Al from fcc Al": {"HSE06": 3.78, "r²SCAN+rVV10": 3.81, "rev-vdW-DF2": 3.61}}, "charge_with_the_Fermi_level_at_mid_gap": {"HSE06": "0 or -1", "screened hybrid": "0", "r²SCAN+rVV10": "0", "rev-vdW-DF2": "0 or -1"}, "charges_stable_within_the_gap": {"HSE06": [1, 0, -1], "screened hybrid": [1, 0, -1]}, "charge_transition_levels": [{"transition": "(+1/0)", "from_the_vacuum_eV": {"HSE06": -5.39, "screened hybrid": -5.54, "r²SCAN+rVV10": -5.54, "rev-vdW-DF2": -5.15, "r²SCAN+rVV10 with spin–orbit coupling": -5.49}, "above_the_valence_band_eV": {"HSE06": 0.08, "screened hybrid": 0.22, "r²SCAN+rVV10": -0.2, "rev-vdW-DF2": 0.17, "r²SCAN+rVV10 with spin–orbit coupling": -0.4}, "below_the_conduction_band_eV": {"HSE06": 1.99, "screened hybrid": 2.35, "r²SCAN+rVV10": 1.9, "rev-vdW-DF2": 1.43, "r²SCAN+rVV10 with spin–orbit coupling": 1.81}}, {"transition": "(0/-1)", "from_the_vacuum_eV": {"HSE06": -4.41, "screened hybrid": -4.34, "r²SCAN+rVV10": -4.39, "rev-vdW-DF2": -4.55, "r²SCAN+rVV10 with spin–orbit coupling": -4.36}, "above_the_valence_band_eV": {"HSE06": 1.07, "screened hybrid": 1.43, "r²SCAN+rVV10": 0.95, "rev-vdW-DF2": 0.76, "r²SCAN+rVV10 with spin–orbit coupling": 0.73}, "below_the_conduction_band_eV": {"HSE06": 1.01, "screened hybrid": 1.15, "r²SCAN+rVV10": 0.75, "rev-vdW-DF2": 0.83, "r²SCAN+rVV10 with spin–orbit coupling": 0.68}}, {"transition": "(-1/-2)", "from_the_vacuum_eV": {"HSE06": -2.95, "screened hybrid": -3.06, "r²SCAN+rVV10": -3.09, "rev-vdW-DF2": -3.06, "r²SCAN+rVV10 with spin–orbit coupling": -3.09}, "above_the_valence_band_eV": {"HSE06": 2.53, "screened hybrid": 2.71, "r²SCAN+rVV10": 2.26, "rev-vdW-DF2": 2.25, "r²SCAN+rVV10 with spin–orbit coupling": 2.0}, "below_the_conduction_band_eV": {"HSE06": -0.45, "screened hybrid": -0.13, "r²SCAN+rVV10": -0.56, "rev-vdW-DF2": -0.65, "r²SCAN+rVV10 with spin–orbit coupling": -0.59}}], "agreement_of_the_methods": "HSE06, r²SCAN+rVV10 and rev-vdW-DF2 agree on the sign of the formation energy from the elements, and span 0.20 eV, or 5% of the largest. HSE06, screened hybrid, r²SCAN+rVV10 and rev-vdW-DF2 agree on its charge at mid-gap, though a level lies close to there. From the vacuum, the 4 functionals' (+1/0) levels span 0.39 eV, or 19% of HSE06's gap. From the vacuum, the 4 functionals' (0/-1) levels span 0.21 eV, or 10% of HSE06's gap. From the vacuum, the 4 functionals' (-1/-2) levels span 0.14 eV, or 7% of HSE06's gap.", "states": [{"charge": 1, "method": "HSE06", "net_spin_μB": 0, "structure": "One Al lies 1.09 Å outwards and 0.18 Å sideways from a site of Se, with 3 W at 3.24 and 3.37 (×2) Å.", "Bader_charges_e": ["Al +0.58"], "one_electron_levels_in_the_gap_eV": {"HSE06": ["1.23 (×2): empty, 63% on W, 29% on Se, 8% on Al"], "r²SCAN+rVV10 with spin–orbit coupling": ["0.59 (×2): empty", "0.72 (×2): empty"]}, "charge_correction_eV": 0.75, "nearest_atoms": ["Al 0.00 0.00 2.66", "W 0.15 -1.87 -0.15", "W 1.69 0.80 -0.15", "W -1.39 0.80 -0.15", "Se 1.74 -2.84 1.58", "Se 3.32 -0.09 1.58", "Se 1.74 2.66 1.59", "Se -1.43 -2.84 1.59", "Se -1.43 2.66 1.58", "Se -3.02 -0.09 1.58", "Se 0.15 -0.09 -1.90"], "next_states_found": [{"higher_by_eV": {"HSE06": 0.01}, "net_spin_μB": 2, "structure": "One Al lies 0.37 Å outwards and 0.39 Å sideways from a site of Se, with 3 W at 2.72 (×2) and 2.98 Å."}, {"higher_by_eV": {"HSE06": 0.17}, "net_spin_μB": 2, "structure": "One Al lies on a site of Se, with 3 W at 2.56 Å."}]}, {"charge": 0, "method": "HSE06", "net_spin_μB": 3, "structure": "One Al lies 0.27 Å outwards from a site of Se, with 3 W at 2.73 Å.", "largest_moments_μB": ["Al 0.87", "W 0.50", "W 0.50", "W 0.50"], "Bader_charges_e": ["Al +0.89"], "one_electron_levels_in_the_gap_eV": {"HSE06": ["0.09 (×2): up, filled, 64% on W, 29% on Se, 7% on Al", "1.29 (×2): down, empty, 58% on W, 27% on Se, 15% on Al", "1.90: down, empty, 44% on Al, 33% on W, 23% on Se"], "r²SCAN+rVV10 with spin–orbit coupling": ["0.64: empty", "0.70: empty", "1.39: empty"]}, "nearest_atoms": ["Al 0.00 0.00 1.88", "W 0.00 -1.88 -0.10", "W -1.63 0.94 -0.10", "W 1.62 0.94 -0.10", "Se 1.61 -2.80 1.62", "Se 3.23 0.00 1.62", "Se 1.61 2.80 1.62", "Se -1.62 -2.80 1.62", "Se -1.62 2.80 1.62", "Se -3.23 0.00 1.62", "Se 0.00 0.00 -1.76"], "next_states_found": [{"higher_by_eV": {"HSE06": 0.09}, "net_spin_μB": 1, "structure": "One Al lies 0.14 Å inwards and 0.10 Å sideways from a site of Se, with 3 W at 2.48, 2.54 and 2.56 Å."}, {"higher_by_eV": {"HSE06": 0.18}, "net_spin_μB": 1, "structure": "One Al lies 0.24 Å outwards and 0.05 Å sideways from a site of Se, with 3 W at 2.68 (×2) and 2.75 Å. Its moments are opposed (a broken-symmetry state), so this isn't a true gap between multiplets."}]}, {"charge": -1, "method": "HSE06", "net_spin_μB": 0, "structure": "One Al lies 0.23 Å inwards from a site of Se, with 3 W at 2.50 Å.", "Bader_charges_e": ["Al +1.55"], "one_electron_levels_in_the_gap_eV": {"HSE06": ["0.33 (×2): filled, 62% on W, 26% on Se, 12% on Al", "2.00: empty, 46% on Al, 29% on W, 25% on Se"], "r²SCAN+rVV10 with spin–orbit coupling": ["0.10 (×2): filled", "0.26 (×2): filled", "1.36 (×2): empty"]}, "charge_correction_eV": 0.71, "nearest_atoms": ["Al 0.00 0.00 1.41", "W 0.00 -2.03 -0.06", "W 1.75 1.01 -0.06", "W -1.76 1.01 -0.05", "Se 0.00 0.00 -1.58", "Se -3.29 0.00 1.65", "Se -1.64 2.85 1.65", "Se 1.64 -2.84 1.65", "Se 1.64 2.85 1.65", "Se -1.65 -2.84 1.65", "Se 3.28 0.00 1.65"], "next_states_found": [{"higher_by_eV": {"HSE06": 0.26}, "net_spin_μB": 2, "structure": "One Al lies 0.17 Å outwards and 0.09 Å sideways from a site of Se, with 3 W at 2.63 and 2.68 (×2) Å."}]}, {"charge": -2, "method": "HSE06", "net_spin_μB": 1, "structure": "One Al lies 0.07 Å outwards from a site of Se, with 3 W at 2.61 Å.", "largest_moments_μB": ["Al 0.61"], "Bader_charges_e": ["Al +1.15"], "one_electron_levels_in_the_gap_eV": {"HSE06": ["0.79 (×2): up, filled, 59% on W, 27% on Se, 15% on Al", "1.01: up, filled, 57% on Al, 25% on W, 19% on Se", "0.88 (×2): down, filled, 59% on W, 26% on Se, 15% on Al"], "r²SCAN+rVV10 with spin–orbit coupling": ["0.62 (×2): filled", "0.67 (×2): filled", "0.72: filled"]}, "charge_correction_eV": 3.05, "nearest_atoms": ["Al 0.00 0.00 1.69", "W 0.00 -1.92 -0.08", "W -1.67 0.96 -0.08", "W 1.67 0.96 -0.08", "Se -1.62 2.81 1.63", "Se 1.62 -2.81 1.63", "Se 3.24 0.00 1.63", "Se 1.62 2.81 1.63", "Se -3.24 0.00 1.63", "Se -1.62 -2.81 1.63", "Se 0.00 0.00 -1.70"]}], "lowest_neutral_shapes_of_the_search": [{"method": "r²SCAN+rVV10, roughly, in the small cell", "above_the_lowest_eV": 0.0, "net_spin_μB": 3, "structure": "One Al lies 0.27 Å outwards from a site of Se, with 3 W at 2.71 (×2) and 2.73 Å."}, {"method": "r²SCAN+rVV10, roughly, in the small cell", "above_the_lowest_eV": 0.09, "net_spin_μB": 1, "structure": "One Al lies 0.13 Å inwards and 0.08 Å sideways from a site of Se, with 3 W at 2.49, 2.54 and 2.57 Å."}], "run_times": ["r²SCAN+rVV10 single point in our DFT code (48 atoms): 18 s on 4 vCPUs (AMD EPYC).", "r²SCAN+rVV10 rough relaxations of the search, up to eight in turn, in our DFT code, 20 runs (48 atoms): 34 to 2,378 s each on 4 vCPUs (AMD EPYC, Intel Xeon).", "relaxations with a learned potential, and not DFT (48 atoms): 3 s on one shared H100.", "relaxations with the learned potential PET-MAD, and not DFT (48 atoms): 60 s on 16 vCPUs (Intel Xeon).", "r²SCAN+rVV10 single point in our DFT code, 6 runs (108 atoms): 36 to 120 s each on 16 vCPUs (AMD EPYC, Intel Xeon).", "r²SCAN+rVV10 relaxation in our DFT code, 12 runs (108 atoms): 72 to 229 s each on 16 vCPUs (AMD EPYC, Intel Xeon).", "HSE06 single point in our DFT code (108 atoms): 14 s on one H200.", "HSE06 relaxation in our DFT code, 14 runs (108 atoms): 15 to 42 s each on one H200.", "HSE06 relaxation in our DFT code, 3 runs (108 atoms): 389 to 1,604 s each on 16 vCPUs (AMD EPYC, Intel Xeon).", "HSE06 search for a lower electronic state in our DFT code, 3 runs (108 atoms): 44 to 49 s each on one H200.", "HSE06 search for a lower electronic state in our DFT code, 2 runs (108 atoms): 2,457 to 3,090 s each on 16 vCPUs (Intel Xeon).", "r²SCAN+rVV10 search for a lower electronic state in our DFT code, 5 runs (108 atoms): 185 to 412 s each on 16 vCPUs (AMD EPYC).", "screened hybrid single point in our DFT code (108 atoms): 24 s on one H100.", "screened hybrid single point with a search for a lower electronic state in our DFT code, 2 runs (108 atoms): 41 to 111 s each on one H200.", "rev-vdW-DF2 single point in our DFT code (108 atoms): 27 s on 16 vCPUs (AMD EPYC).", "rev-vdW-DF2 relaxation with a search for a lower electronic state in our DFT code, 4 runs (108 atoms): 58 to 222 s each on 16 vCPUs (AMD EPYC, Intel Xeon).", "r²SCAN+rVV10 spin–orbit single point in our DFT code (108 atoms): 14 s on one H100.", "r²SCAN+rVV10 spin–orbit single point with a search for a lower electronic state in our DFT code, 3 runs (108 atoms): 17 to 54 s each on one H200.", "screened hybrid single point with a search for a lower electronic state in our DFT code, 2 runs (108 atoms): 45 to 121 s each on one H100.", "HSE06 search for a lower electronic state in our DFT code (108 atoms): 1,478 s on 32 vCPUs (Intel Xeon).", "r²SCAN+rVV10 spin–orbit single point with a search for a lower electronic state in our DFT code (108 atoms): 40 s on one H100."]}